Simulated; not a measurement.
{"formula": "YOF", "space_group": "Pbca", "property": "electric field gradients and quadrupole couplings", "method": {"name": "r²SCAN", "program": "dft", "known_error": "In our tests on 74 crystals, 83 quadrupole couplings of various elements lay typically 10% from the measured ones, and within 25% four times in five, though small ones can be far off."}, "notes": ["The gradients are for atoms at rest. Vzz is the tensor's principal value of largest size. A coupling is the size of eQVzz/h, for the isotope's tabulated quadrupole moment Q (Stone, IAEA, INDC(NDS)-0833, 2021). A site's number counts its element's sites in the structure's order.", "The remaining notes are on the crystal's structure and ground state.", "The gap in r²SCAN is typically 20 to 30% too narrow, by our tests."], "caution": "Some of these results are doubtful; see the notes after them.", "values": {"sites": {"Y1": {"Vzz_1e21_V_per_m2": -8.81, "asymmetry": 0.61}, "Y2": {"Vzz_1e21_V_per_m2": 8.97, "asymmetry": 0.44}, "O1": {"Vzz_1e21_V_per_m2": -0.25, "asymmetry": 0.78, "Vzz_axis": "at 64° to its shortest bond (to Y)", "isotope": "17O", "quadrupole_coupling_size_MHz": 0.155, "highest_NQR_line_MHz": 0.042}, "O2": {"Vzz_1e21_V_per_m2": 0.96, "asymmetry": 0.98, "isotope": "17O", "quadrupole_coupling_size_MHz": 0.593, "highest_NQR_line_MHz": 0.157}, "F1": {"Vzz_1e21_V_per_m2": 0.66, "asymmetry": 0.52}, "F2": {"Vzz_1e21_V_per_m2": -1.56, "asymmetry": 0.68}}}, "structure": {"cell": {"a": 5.427, "b": 10.813, "c": 10.738}, "sites": [["Y", "8c", 0.2115, 0.0139, 0.1257], ["Y", "8c", 0.2407, 0.2367, 0.3758], ["O", "8c", 0.0078, 0.6321, 0.5048], ["O", "8c", 0.019, 0.625, 0.2419], ["F", "8c", 0.0084, 0.6161, 0.9922], ["F", "8c", 0.0118, 0.1253, 0.742]], "relaxed_in": "r²SCAN", "starting_structure": "a calculated one from the Open Quantum Materials Database"}, "ground_state": {"method": "r²SCAN", "program": "dft", "energy_above_hull_meV_per_atom": 23, "magnetic_order": "none"}, "notes_on_the_results": {"notes": ["By Löwdin's projections, O1's p orbital along the axis of Vzz holds 1.68 electrons, and the two across it 1.68 each on average; O2's p orbital along the axis of Vzz holds 1.67 electrons, and the two across it 1.68 each on average. These counts move charge from anions to cations, so they compare only between sites with like neighbours, and to about 0.03 electron. In our tests an imbalance of under 0.2 electron followed the gradient poorly.", "Where the asymmetry is near 1, Vzz's sign and axis say little.", "The remaining notes are on the crystal's structure and ground state.", "The crystal lies 23 meV per atom above another structure of this formula, a measured one (COD 2106385) in space group R-3m."]}, "run_times": {"this_property": ["r²SCAN single point with electric field gradients (48 atoms, 72 k-points): 17 s on 16 vCPUs (AMD EPYC).", "r²SCAN single point (48 atoms, 72 k-points): 30 s on 16 vCPUs (AMD EPYC).", "Together these used 13 vCPU-minutes."]}}